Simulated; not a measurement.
{"formula": "Cu3GeF8", "space_group": "C222", "property": "plasma frequency and Fermi velocity", "method": {"name": "r²SCAN+U (U = 3 eV on Cu)", "program": "The DFT code and BoltzTraP2 26.3.1", "known_error": "In our tests on 28 metals, its plasma frequencies missed the measured ones by 13% in the median and were mostly too high, most of all in the magnets Fe and FeSn, at 1.7 and 2.6 times the measured."}, "notes": ["BoltzTraP2 interpolated the bands from 1456 irreducible k-points. The sums over the Fermi surface are at 300 K, without spin–orbit coupling. The plasma frequency is Drude's, unscreened. All electrons are taken to have one mean free path λ, which isn't calculated. Correlations that make electrons heavier are left out.", "These figures depend on the U, and this method can leave a real Mott insulator metallic.", "These are the figures of the magnetic order that is given, and can change much with that order.", "The remaining notes are on the crystal's structure and ground state.", "r²SCAN+U can choose the wrong magnetic order, or give one to a crystal that really has none."], "caution": "Some of these results are doubtful; see the notes after them.", "structure": {"cell": {"a": 5.324, "b": 9.936, "c": 6.221}, "sites": [["Cu", "2a", 0, 0, 0], ["Cu", "4k", 0.25, 0.25, 0.7666], ["Ge", "2d", 0, 0, 0.5], ["F", "4g", 0, 0.1913, 0], ["F", "4h", 0, 0.1841, 0.5], ["F", "8l", 0.2354, 0.0064, 0.7071]], "relaxed_in": "r²SCAN+U (U = 3 eV on Cu)", "starting_structure": "a calculated one from the Alexandria database"}, "values": {"plasma_frequency_eV": 0.68, "rms_fermi_velocity_1e5_m_per_s": 0.73, "resistivity_times_mean_free_path_1e-16_ohm_m2": 96.4, "lowest_plasma_frequency_eV": 0.19, "highest_plasma_frequency_eV": 0.95, "resistivity_times_mean_free_path_along_best_axis_1e-16_ohm_m2": 52.2, "resistivity_times_mean_free_path_along_worst_axis_1e-16_ohm_m2": 555, "spin_polarisation_of_current_percent": -100}, "ground_state": {"method": "r²SCAN+U", "program": "dft", "energy_above_hull_meV_per_atom": 116, "magnetic_order": "ferromagnetic"}, "notes_on_the_results": {"notes": ["The plasma frequency is 0.95 eV along c, 0.67 along a and 0.19 along b, with a root mean square of 0.68.", "The resistivity times λ is 52.2 × 10⁻¹⁶ Ω m² along c, 98.4 along a and 555 along b, with a harmonic mean of 96.4.", "The mean plasma frequency is 0.00 eV for the majority spin and 0.68 eV for the minority spin, which add in squares. In these sums the two spins have 0.00 and 0.46 states per eV and atom. With one relaxation time, the current's spin polarisation is 100%, in favour of the minority spin.", "A plasma frequency under 0.2 eV may be mostly the k-mesh's noise.", "The remaining notes are on the crystal's structure and ground state.", "The lowest calculated mixture of competing phases rests on the fitted energy of Cu, with which that metal's compounds are usually off by 0.1 eV for each of its atoms, and seldom by over 0.3. Alloys and other metal-rich compounds of Cu are left out in r²SCAN+U, and one of them might lower the mixture.", "The ground state's Fermi level lies about 0.2 eV below a gap of about 1.1 eV, with 1 hole between them for every 12 atoms.", "The crystal comes out as a metal with its U, which suits insulators: a U favours moments, and an order of charges or orbitals that would open a gap can be missed."]}, "run_times": {"this_property": ["r²SCAN+U single point with band energies, 8 runs (12 atoms, 576 k-points, spin-polarised): from 42 s (bands at 90 k-points) to 87 s (bands at 728 k-points) on 16 vCPUs (AMD EPYC), summing to 8.7 min.", "BoltzTraP2, band interpolation and Boltzmann transport, 4 runs (12 atoms, 3 bands): from 3 s (90 irreducible k-points) to 11 s (1,456 irreducible k-points) on 4 vCPUs (AMD EPYC), summing to 20 s.", "Together these used 2.3 vCPU-hours."]}}